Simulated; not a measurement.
{"formula": "KBOF2", "space_group": "P2_1/c", "property": "point defect", "of": {"defect": "K vacancy", "site": ["K", "4e", 0.1039, 0.0928, 0.431]}, "method": {"name": "HSE06 supercell at one k-point, with the atoms held where r²SCAN left them after a search in PBEsol, and corrected for its size", "program": "VASP 6.6.1, with our DFT code for the band gap and the permittivities, and pydefect 0.10.1 for the correction", "known_error": "This sort of defect wasn't checked systematically, but donors' levels deeper than 0.1 eV were 0.3 eV from measured ones on average, and anion vacancies' 0.5 eV; it binds localised holes less deeply than our study in r²SCAN, by up to 2 eV in the widest gaps."}, "notes": ["The remaining notes are on the crystal's structure and ground state.", "The gap in r²SCAN is typically 20 to 30% too narrow, by our tests."], "caution": "Some of these results are doubtful; see the notes after them.", "values": {"host_band_gap_eV": 8.11, "stable_charges": [0, -1], "further_charges_may_be_stable": true, "transition_levels": [{"charges": "0/-1", "above_valence_band_eV": 0.98, "below_conduction_band_eV": 7.13}]}, "structure": {"cell": {"a": 9.732, "b": 6.919, "c": 15.077, "beta": 128.7}, "sites": [["K", "4e", 0.1039, 0.0928, 0.431], ["K", "4e", 0.2852, 0.5664, 0.5823], ["K", "4e", 0.347, 0.7163, 0.8527], ["B", "4e", 0.0844, 0.1476, 0.1762], ["B", "4e", 0.2859, 0.1079, 0.6913], ["B", "4e", 0.346, 0.2332, 0.8654], ["O", "4e", 0.1414, 0.2386, 0.6256], ["O", "4e", 0.1999, 0.1392, 0.2967], ["O", "4e", 0.3576, 0.0828, 0.8062], ["F", "4e", 0.051, 0.549, 0.6313], ["F", "4e", 0.0896, 0.7152, 0.3665], ["F", "4e", 0.2292, 0.5818, 0.1357], ["F", "4e", 0.3431, 0.1514, 0.9531], ["F", "4e", 0.421, 0.1662, 0.6827], ["F", "4e", 0.4902, 0.6547, 0.0692]], "relaxed_in": "r²SCAN", "starting_structure": "a measured one from the Crystallography Open Database"}, "ground_state": {"method": "r²SCAN", "program": "our DFT code", "energy_above_hull_meV_per_atom": 0, "magnetic_order": "none"}, "notes_on_the_results": {"notes": ["Charges from +1 to −1 were calculated, in a supercell of 120 atoms whose images lie 11.9 Å apart. There, at one mean-value k-point, away from Γ, VASP relaxed seven defect structures with PBEsol, and then, with r²SCAN, the best at each charge that the defect held. A relaxation stops, often at its first step in the second functional, once it is predicted to gain under 4 meV more in the first or 8 meV in the second, and that gain is counted. One that runs out of steps may have up to 50 meV left. The size correction (after Kumagai and Oba) uses a static permittivity of 4.8 to 5.6 by axis. Of three sites it is on the one that is lowest at a charge of −1, by 0.09 and 0.19 eV in PBEsol. Its other charges were started only there, and on another site its levels may differ.", "VASP then ran HSE06 on two of the defect's structures and on the perfect cell, with the atoms held. Those are the states that were stable in r²SCAN or might become so, and the hybrid hasn't tested any other charge. The valence-band top is the perfect cell's highest level, moved by r²SCAN's step from its k-point to the true top, and the gap of 8.1 eV is HSE06's by our DFT code.", "As the Fermi level rises through the gap, the defect's charge goes from 0 to −1. (0/−1) lies 0.98 eV above the valence-band top and 7.13 eV below the conduction-band bottom. No positive state was found to be stable in the gap (but no starting structure put a second hole into the first one's distortion).", "Counting from the valence-band top, the study from r²SCAN's energies, in the same gap, has (0/−1) at 2.55 eV. That study's energy at a charge of 0 isn't plain r²SCAN's, whose self-interaction tends to spread a carrier. The trapped hole's energy is taken from its orbital, as calculated in the same structure without that carrier.", "At a charge of −1, its 3 nearest O (at first 2.73 to 3.02 Å away) move about 0.05 Å outwards, its 6 nearest F (at first 2.73 to 3.09 Å away) move about 0.1 Å outwards, and its 3 nearest B (at first 3.14 to 3.31 Å away) move about 0.05 Å outwards. At a charge of 0, with one unpaired electron and 79% of the atoms' spin on one O, its 3 nearest O (at first 2.73 to 3.02 Å away) move by up to 0.1 Å outwards and 0.1 Å inwards, its 6 nearest F (at first 2.73 to 3.09 Å away) move about 0.05 Å outwards, and its 3 nearest B (at first 3.14 to 3.31 Å away) move about 0.05 Å outwards.", "With self-interaction taken out, the study in r²SCAN traps a hole 2.55 eV from the valence-band top, at a charge of 0. Methods can differ by half an eV or more on such a carrier, even on one structure.", "HSE06 often makes so wide a gap too narrow, by a few tenths of an eV or, in the widest, by over 2 eV, so levels may lie further from one edge or both than is given, and one just inside the true gap may be missed."]}, "run_times": {"this_property": ["Our DFT code, r²SCAN single point (60 atoms, 12 k-points): 32 s on 4 vCPUs (Intel Xeon Platinum 8375C).", "Our DFT code, HSE06 single point (60 atoms, 8 k-points): 3.5 min on 32 vCPUs (Intel Xeon).", "Our DFT code, r²SCAN single point with band energies (60 atoms, 45 k-points, bands at 4 k-points): 18 s on 16 vCPUs (Intel Xeon).", "Our DFT code, r²SCAN DFPT Γ-point phonons, permittivity and Born charges with their ground state (60 atoms, 12 k-points, further k-points of its own for the field's response): 9 s on one H100 GPU.", "pydefect, finite-size charge corrections, 14 runs: 2 to 4 s each on 4 vCPUs, summing to 38 s.", "Its runs, timed or not, include those on the perfect crystal, and the semilocal search for the defect's structures."]}}